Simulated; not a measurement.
{"film": "amorphous Ta₃N₅", "guest": "Cr", "charge": "+3", "method": "Plane-wave PAW DFT in our DFT code, at Γ, in fixed periodic cells with one added atom of the guest. Many starts were proposed by a learned potential, and r²SCAN found every structure here, with a cutoff of 330 eV, coarse grids and a held total spin. Energies are single points at those structures, with a free spin and the program's search for lower electronic states, in r²SCAN, r²SCAN+rVV10 and PBEsol at 570 eV, and in HSE06 and DD-PBE0 at 510 eV. (The cutoffs are smooth, and the program's warnings quote their upper ends, 10% higher.) Another method may prefer another site, spin or path than r²SCAN's. DD-PBE0 is PBE0 with 1/ε∞ of exact exchange, here 0.11. A full shell with a wide gap was tested for a magnetic state only in r²SCAN. There is no spin–orbit coupling, and no thermal or zero-point term. A cell's highest filled and lowest empty Kohn–Sham levels are given where they lie at the guest, shifted for its images, which can put them outside the gap.", "cells": "The film is modelled by 5 periodic cells, with no surface, which were chosen from 8 for a low energy and a wide gap. They were quenched from the melt, with springs to keep hot anions from pairing: 3 by the learned potential NEP89, under 1 GPa, at a median of about 40 K/ps and 2 by the learned potential PET-MAD-S 1.6 at a median of about 300 K/ps. The learned potential PET-MAD-S 1.6 then annealed each briefly and kept whichever of 230 or more local disturbances lowered it, and r²SCAN+rVV10 relaxed it to zero stress. This record uses 2 of them.", "check_against_measurements": "This film and charge haven't been checked. In the method's main check, which it missed, singly charged ions' barriers in SiO₂ and As₂Se₃ were about a quarter too low. Six looser comparisons were from 56% too low to 31% too high, and four disputed or doubtful measurements were missed by factors of 2 to 9.", "known_errors": "Cells' barriers scatter by a median 21% of their mean. A missed chain leaves a barrier too high, and a missed site too low. Searched twice as hard from another seed, 11 barriers under 2.8 eV moved by a mean of 7% (37% at worst). Higher ones are usually too high: 11 moved by a mean of 12% (39% at worst), mostly downwards. The RPA, at r²SCAN's structures, differed from 113 full shells' barriers by a mean of 4%, and VASP's r²SCAN from 14 barriers by 1%. In cells four times as large, 9 barriers at charge +1 moved by a mean of 1.4%, and 3 other saddles weren't found again. Real films have rarer and deeper traps, and other defects, than a few small cells do.", "film_alone": {"atoms_in_a_cell": {"N": 70, "Ta": 42}, "density_g_per_cm3": 10.28, "r²SCAN_permittivity_at_Γ_as_a_median_of_three_cells": {"static": 42.15, "optical": 8.98}, "gap_at_Γ_eV": {"r²SCAN": 1.71, "r²SCAN+rVV10": 1.7, "PBEsol": 1.41, "HSE06": 2.33, "DD-PBE0": 2.14}}, "definitions": "A cell's barrier is the highest top on the lowest chain of hops found that takes the guest from its lowest site to a site at least 10 Å away, and counts from the lowest site. The search, in r²SCAN, pulled the guest from the low sites in many directions, ran elastic bands between some of them, converged the saddles that mattered, and relaxed to both sides of each. The other methods were run only at the first site and r²SCAN's one or two highest tops, so they can miss their own highest. It's that atom's own barrier, with no field and no other defect. The charge is the whole cell's, and the barrier has no correction for its images. The film's strain energy is that of its atoms as they stand, with the guest taken away, over the untouched film. Its lasting change compares the last site with the first, each emptied and relaxed. Two of the film's atoms count as bonded up to 0.33 Å over their covalent radii's sum, unless both are Si, Ge, B or P and they share two or more N, O or C neighbours. A bond is listed as broken or made only if their distance also changes by over 0.5 Å, and a metal's contacts with metals, Si or Ge aren't listed.", "this_charge's_mean_energy_over_the_stablest_at_mid-gap_eV": {"r²SCAN": 0.0, "HSE06": 0.0}, "methods_spread_percent_of_r²SCAN's": 22, "methods_agree_on_the_cells'_order": true, "by_cell": {"cell 1": {"search": "9 paths that a learned potential proposed, 220 pulls and 12 bands met 104 sites and 35 converged saddles, in 9,891 force calls, of which the last 4,894 gained little or nothing.", "r²SCAN": {"lowest_site": {"film's_bonds_changed": {"broken": {"Ta–N": 2}, "made": {"Ta–N": 1}}, "neighbours_Å": "N 1.91, N 2.04, N 2.15, N 2.16, N 2.22", "guest's_Bader_charge_e": 1.62, "cell's_moment_μB": 3.0, "guest's_Hirshfeld_moment_μB": 2.72, "film's_strain_energy_eV": 2.9, "atoms_within_3.6_Å_of_the_guest_xyz": "N -0.63 -1.77 0.34; N -2.00 0.39 -0.04; N -0.18 0.17 2.13; N -0.20 -0.55 -2.08; N 1.94 -1.07 -0.21; Ta 0.42 -1.74 2.25; Ta -2.19 -0.43 -1.91; N 2.04 2.07 -0.51; Ta -2.62 -1.26 1.26; Ta 1.51 -1.54 -2.33; Ta 3.12 0.42 -0.50; N -1.49 3.13 -0.40; Ta -0.96 -3.25 -0.88; Ta -2.73 2.16 0.68"}, "highest_top": {"distance_from_the_lowest_site_Å": 9.7, "film's_bonds_changed_since_then": {"broken": {"Ta–N": 4}, "made": {"Ta–N": 5}}, "neighbours_Å": "N 1.78, N 1.79, N 1.87", "guest's_Bader_charge_e": 1.47, "cell's_moment_μB": 3.0, "guest's_Hirshfeld_moment_μB": 2.51, "highest_filled_level": {"over_the_film's_valence_edge_eV": 0.1, "share_on_the_guest": 0.4}, "lowest_empty_level": {"over_the_film's_valence_edge_eV": 1.02, "share_on_the_guest": 0.33}, "film's_strain_energy_eV": 3.41, "atoms_within_3.6_Å_of_the_guest_xyz": "N -0.59 -1.48 0.79; N -0.78 1.03 -1.23; N 1.20 1.36 0.45; Ta 1.43 1.50 -1.64; Ta -2.30 1.68 0.06; N 0.46 0.53 2.80; N 2.80 -0.01 -0.80; N -0.08 -2.15 -2.10; N -1.33 2.22 1.63; Ta -0.65 -1.05 2.86; Ta 2.77 0.47 1.35; Ta -2.34 -2.07 0.50; N -3.30 0.01 0.54; Ta 0.69 2.67 1.90"}, "hops": [{"top_eV": 1.77, "neighbours_at_the_top_Å": "N 1.94, N 1.97, N 2.07, N 2.60", "next_site_eV": 1.31, "neighbours_there_Å": "N 1.92, N 1.97, N 2.01, N 2.01", "guest_moves_Å": 3.6, "film's_largest_move_Å": 0.7, "lesser_sites_passed": 2}, {"top_eV": 2.8, "neighbours_at_the_top_Å": "N 1.86, N 1.92, N 2.03, N 2.04", "next_site_eV": 1.78, "neighbours_there_Å": "N 1.97, N 1.99, N 2.02, N 2.04, N 2.11", "guest_moves_Å": 2.3, "film's_largest_move_Å": 1.1, "lesser_sites_passed": 1}, {"top_eV": 2.04, "neighbours_at_the_top_Å": "N 1.94, N 1.95, N 1.96, N 1.98", "next_site_eV": 1.3, "neighbours_there_Å": "N 1.95, N 1.97, N 2.05, N 2.06, N 2.07", "guest_moves_Å": 0.6, "film's_largest_move_Å": 1.1}, {"top_eV": 2.18, "neighbours_at_the_top_Å": "N 1.97, N 1.98, N 2.15, N 2.47, N 2.50, Ta 2.82", "next_site_eV": 1.01, "neighbours_there_Å": "N 1.94, N 2.04, N 2.07, N 2.10, N 2.13, N 2.44", "guest_moves_Å": 1.6, "film's_largest_move_Å": 0.9}, {"top_eV": 2.99, "neighbours_at_the_top_Å": "N 1.76, N 1.98, N 2.04", "next_site_eV": 0.88, "neighbours_there_Å": "N 1.95, N 1.95, N 2.05, N 2.08, N 2.13", "guest_moves_Å": 3.8, "film's_largest_move_Å": 0.7, "lesser_sites_passed": 1}, {"top_eV": 3.03, "neighbours_at_the_top_Å": "N 1.78, N 1.79, N 1.87", "next_site_eV": 1.74, "neighbours_there_Å": "N 1.84, N 1.85, N 1.98, N 2.02, N 2.08, Ta 2.58", "guest_moves_Å": 2.1, "film's_largest_move_Å": 1.0}], "film's_bonds_changed_at_the_end": {"broken": {"Ta–N": 5}, "made": {"Ta–N": 5}}, "lasting_change_in_the_film_eV": 0.0}}, "cell 2": {"search": "4 paths that a learned potential proposed, 410 pulls and 19 bands met 167 sites and 40 converged saddles, in 18,060 force calls, of which the last 4,419 gained little or nothing.", "r²SCAN": {"lowest_site": {"film's_bonds_changed": {"broken": {"Ta–N": 12}, "made": {"Ta–N": 13}}, "neighbours_Å": "N 1.95, N 1.96, N 2.00, N 2.00, N 2.17", "guest's_Bader_charge_e": 1.61, "cell's_moment_μB": 3.0, "guest's_Hirshfeld_moment_μB": 2.55, "highest_filled_level": {"over_the_film's_valence_edge_eV": -0.09, "share_on_the_guest": 0.37}, "film's_strain_energy_eV": 2.01, "atoms_within_3.6_Å_of_the_guest_xyz": "N 0.17 -1.75 0.82; N 1.20 1.31 0.82; N -0.46 1.70 -0.95; N 1.05 -0.87 -1.46; N -1.32 0.86 1.50; Ta 0.35 0.95 2.63; Ta -2.35 1.60 -0.17; Ta 2.01 -2.12 0.05; N -3.09 -0.41 0.03; Ta 1.37 2.73 -0.72; N 2.80 -0.79 1.21; Ta 0.27 -2.42 -2.53; N 0.50 -0.83 3.38; Ta 1.80 0.17 -3.05; N -2.61 0.94 -2.26; Ta -0.27 -2.55 2.51"}, "highest_top": {"distance_from_the_lowest_site_Å": 7.2, "film's_bonds_changed_since_then": {"broken": {"Ta–N": 18}, "made": {"Ta–N": 19}}, "neighbours_Å": "N 1.81, N 1.89, N 1.94, N 1.98, N 2.65", "guest's_Bader_charge_e": 1.51, "cell's_moment_μB": 3.0, "guest's_Hirshfeld_moment_μB": 2.18, "highest_filled_level": {"over_the_film's_valence_edge_eV": 0.55, "share_on_the_guest": 0.33}, "film's_strain_energy_eV": 4.82, "atoms_within_3.6_Å_of_the_guest_xyz": "N -0.55 0.56 -1.64; N -0.66 -0.89 1.53; N -0.67 1.61 0.84; N 1.86 -0.64 0.19; N 0.02 -2.59 -0.60; Ta -2.03 1.66 -0.56; Ta 0.98 -2.14 1.32; Ta 2.06 -0.33 -1.83; Ta -0.32 0.95 2.65; N 1.70 1.66 2.31; Ta 2.94 0.46 1.65; N -3.36 0.48 0.42; N 1.72 -1.09 2.78; Ta -2.86 -1.01 1.73; N 3.10 1.62 -0.25; N -2.51 -2.47 0.39"}, "hops": [{"top_eV": 2.46, "neighbours_at_the_top_Å": "N 1.77, N 2.00, N 2.06, N 2.42", "next_site_eV": 0.59, "neighbours_there_Å": "N 1.94, N 1.95, N 2.00, N 2.00, N 2.19", "guest_moves_Å": 0.0, "film's_largest_move_Å": 0.9, "lesser_sites_passed": 4}, {"top_eV": 2.65, "neighbours_at_the_top_Å": "N 1.90, N 1.93, N 2.01, N 2.13, N 2.57, N 2.60", "next_site_eV": 1.17, "neighbours_there_Å": "N 1.90, N 1.96, N 1.99, N 2.04, N 2.22", "guest_moves_Å": 0.1, "film's_largest_move_Å": 0.8, "lesser_sites_passed": 3}, {"top_eV": 3.15, "neighbours_at_the_top_Å": "N 1.81, N 2.00, N 2.06, N 2.54", "next_site_eV": 0.5, "neighbours_there_Å": "N 1.96, N 2.00, N 2.02, N 2.05, N 2.14", "guest_moves_Å": 4.8, "film's_largest_move_Å": 1.6, "lesser_sites_passed": 6}, {"top_eV": 1.81, "neighbours_at_the_top_Å": "N 1.97, N 2.01, N 2.01, N 2.06", "next_site_eV": 0.56, "neighbours_there_Å": "N 1.93, N 1.99, N 2.02, N 2.07, N 2.12", "guest_moves_Å": 1.9, "film's_largest_move_Å": 1.4, "lesser_sites_passed": 1}, {"neighbours_at_the_top_Å": "N 1.81, N 1.89, N 1.94, N 1.98, N 2.65", "next_site_eV": 0.88, "neighbours_there_Å": "N 1.97, N 1.99, N 2.01, N 2.04, N 2.05, N 2.10", "guest_moves_Å": 3.9, "film's_largest_move_Å": 0.8, "lesser_sites_passed": 6}, {"top_eV": 3.41, "neighbours_at_the_top_Å": "N 1.98, N 1.99, N 2.00, N 2.03, N 2.57, N 2.60", "next_site_eV": 1.4, "neighbours_there_Å": "N 1.99, N 1.99, N 1.99, N 1.99, N 2.18", "guest_moves_Å": 3.4, "film's_largest_move_Å": 1.0, "lesser_sites_passed": 2}], "film's_bonds_changed_at_the_end": {"broken": {"Ta–N": 14}, "made": {"Ta–N": 16}}, "lasting_change_in_the_film_eV": 0.48}}}, "doubts": ["Some of these results are doubtful; see the notes after them."], "notes_on_the_results": {"doubts": ["At the highest top in cell 2, in PBEsol, much of the spin lies in the film, away from the guest."]}, "run_times": ["further relaxations at one charge, in r²SCAN at the searches' cutoff, in our DFT code, 2 runs (113 atoms): 177 to 207 s each on one H100.", "a stretch of the search for hops, in r²SCAN at the searches' cutoff, in our DFT code, 4 runs (113 atoms): 705 to 3,212 s each on one H100.", "searches for saddles and their ends with a learned potential, and not DFT, 4 runs (113 atoms): 538 to 743 s each on one shared H100.", "saddles from proposed paths, in r²SCAN at the searches' cutoff, in our DFT code, 2 runs (113 atoms): 244 to 458 s each on one H100.", "bands that could complete a lower chain, in r²SCAN at the searches' cutoff, in our DFT code, 2 runs (113 atoms): 72 to 97 s each on one H100.", "single points in r²SCAN, with the search for lower states, in our DFT code, 7 runs (112 to 113 atoms): 269 to 1,678 s each on 8 vCPUs (AMD EPYC 9755).", "single points in r²SCAN, then r²SCAN+rVV10, then PBEsol, with the search for lower states, in our DFT code, 5 runs (113 atoms): 411 to 696 s each on 8 vCPUs (AMD EPYC 9755).", "single points in HSE06, then DD-PBE0, with the search for lower states, in our DFT code, 5 runs (113 atoms): 34 to 49 s each on one H100.", "relaxations of the film with the guest taken out, in r²SCAN at the searches' cutoff, in our DFT code, 2 runs (112 atoms): 302 to 475 s each on 4 vCPUs (AMD EPYC 9755)."]}